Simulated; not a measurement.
{"series": "ZrO2 with n Sr on cation sites and n anion vacancies, in a cell of 32 formula units, as a (111) film at +2% strain", "what_changes": "the number n", "about": "These values are gathered from the members' own records, and the series may have further members that aren't given here. A pair of members is compared in the methods that have both. The methods disagree on it if two put it in opposite orders, each by more than any stated margin, and it's otherwise too close to tell if one is within that margin. Signs are counted likewise. A percentage is null where the mean size is within the margin. Agreement between methods doesn't show that they're right.", "quantities": [{"quantity": "the monoclinic (P2₁/c) phase's energy over that of the polar phase in the film's named orientation, in meV per formula unit", "methods_and_checks": ["DFT, from structures that the learned potential PET-MAD proposed. Each semilocal functional has its own relaxations, and any other method is a single point on those of r²SCAN+rVV10. A film is a bulk cell, strained from its own composition's stress-free polar phase. This phase takes its lowest orientation on that plane in r²SCAN+rVV10, while the polar one that it's set against isn't turned. The other methods mostly keep that orientation, which needn't be their lowest. The nearest checks against measurements follow, for r²SCAN+rVV10. The tetragonal phase's energy over the monoclinic's at 0 K, against the heats of that change in hot HfO2 and ZrO2: 28% too high on 2 values (mark 30%); the change is 98% off. This missed our marks. Whether the dopants with which one lab found a high remanent polarisation (Y, La, Sr, Ba, Nd, Sm and Er) favour polar over monoclinic HfO2, at 6.25%, more than those with a low one (Al, Ga, In, Mg, Co and Ni): 42 of 42 pairs go the right way. This met our marks. The order within either group wasn't tested. Which way HfO2's phases move with more Y, Sr, Ba, Mg or Ce, against experiment: 5 of 6 go the right way. This met our marks. The wrong one is Mg's."], "members": [{"member": "n = 0 (Zr32O64)", "r²SCAN+rVV10": -13.9, "r²SCAN": -16.3, "PBEsol": -21.0, "LDA": -15.9, "HSE06": -16.4}, {"member": "n = 1 (Zr31SrO63)", "r²SCAN+rVV10": -6.1, "r²SCAN": -8.8, "PBEsol": -12.9, "LDA": -7.5, "HSE06": -8.9}, {"member": "n = 2 (Zr30Sr2O62)", "note": "No value, as the polar phase relaxed to a structure nearer to the tetragonal phase."}], "agreement": {"margin": 2.0, "all methods": {"on_each_member's_sign": {"agree": 2, "disagree": 0}, "on_each_pair's_order": {"agree": 1, "disagree": 0}}, "r²SCAN against r²SCAN+rVV10": {"on_each_member's_sign": {"agree": 2, "disagree": 0}, "on_each_pair's_order": {"agree": 1, "disagree": 0}, "mean_difference": -2.55, "mean_absolute_difference_as_percent_of_the_mean_size": 25.5, "mean_absolute_difference_in_changes_between_members_as_percent_of_their_mean_size": 3.8}, "PBEsol against r²SCAN+rVV10": {"on_each_member's_sign": {"agree": 2, "disagree": 0}, "on_each_pair's_order": {"agree": 1, "disagree": 0}, "mean_difference": -6.95, "mean_absolute_difference_as_percent_of_the_mean_size": 69.5, "mean_absolute_difference_in_changes_between_members_as_percent_of_their_mean_size": 3.8}, "LDA against r²SCAN+rVV10": {"on_each_member's_sign": {"agree": 2, "disagree": 0}, "on_each_pair's_order": {"agree": 1, "disagree": 0}, "mean_difference": -1.7, "mean_absolute_difference_as_percent_of_the_mean_size": 17.0, "mean_absolute_difference_in_changes_between_members_as_percent_of_their_mean_size": 7.7}, "HSE06 against r²SCAN+rVV10": {"on_each_member's_sign": {"agree": 2, "disagree": 0}, "on_each_pair's_order": {"agree": 1, "disagree": 0}, "mean_difference": -2.65, "mean_absolute_difference_as_percent_of_the_mean_size": 26.5, "mean_absolute_difference_in_changes_between_members_as_percent_of_their_mean_size": 3.8}}}, {"quantity": "the tetragonal (P4₂/nmc) phase's energy over that of the polar phase in the film's named orientation, in meV per formula unit", "methods_and_checks": ["DFT, from structures that the learned potential PET-MAD proposed. Each semilocal functional has its own relaxations, and any other method is a single point on those of r²SCAN+rVV10. A film is a bulk cell, strained from its own composition's stress-free polar phase. This phase takes its lowest orientation on that plane in r²SCAN+rVV10, while the polar one that it's set against isn't turned. The other methods mostly keep that orientation, which needn't be their lowest. The nearest checks against measurements follow, for r²SCAN+rVV10. The tetragonal phase's energy over the monoclinic's at 0 K, against the heats of that change in hot HfO2 and ZrO2: 28% too high on 2 values (mark 30%); the change is 98% off. This missed our marks. Whether the dopants with which one lab found a high remanent polarisation (Y, La, Sr, Ba, Nd, Sm and Er) favour polar over monoclinic HfO2, at 6.25%, more than those with a low one (Al, Ga, In, Mg, Co and Ni): 42 of 42 pairs go the right way. This met our marks. The order within either group wasn't tested. Which way HfO2's phases move with more Y, Sr, Ba, Mg or Ce, against experiment: 5 of 6 go the right way. This met our marks. The wrong one is Mg's."], "members": [{"member": "n = 0 (Zr32O64)", "r²SCAN+rVV10": 19.9, "r²SCAN": 21.9, "PBEsol": 19.9, "LDA": 10.3, "HSE06": 24.1}, {"member": "n = 1 (Zr31SrO63)", "note": "Its own record lists a doubt. The cell that is listed as tetragonal is so only on average. It has distorted with the cell's own period, and only 44% of the Hf and Zr that could have eight bonds keep them. An undistorted tetragonal phase would lie higher.", "r²SCAN+rVV10": 4.4, "r²SCAN": 6.5, "PBEsol": 1.2, "LDA": -7.4, "HSE06": 5.2}, {"member": "n = 2 (Zr30Sr2O62)", "note": "No value, as the polar phase relaxed to a structure nearer to the tetragonal phase."}], "agreement": {"margin": 2.0, "all methods": {"on_each_member's_sign": {"agree": 1, "disagree": 1}, "on_each_pair's_order": {"agree": 1, "disagree": 0}}, "r²SCAN against r²SCAN+rVV10": {"on_each_member's_sign": {"agree": 2, "disagree": 0}, "on_each_pair's_order": {"agree": 1, "disagree": 0}, "mean_difference": 2.05, "mean_absolute_difference_as_percent_of_the_mean_size": 16.9, "mean_absolute_difference_in_changes_between_members_as_percent_of_their_mean_size": 0.6}, "PBEsol against r²SCAN+rVV10": {"on_each_member's_sign": {"agree": 1, "disagree": 0, "too_close_to_tell": 1}, "on_each_pair's_order": {"agree": 1, "disagree": 0}, "mean_difference": -1.6, "mean_absolute_difference_as_percent_of_the_mean_size": 13.2, "mean_absolute_difference_in_changes_between_members_as_percent_of_their_mean_size": 20.6}, "LDA against r²SCAN+rVV10": {"on_each_member's_sign": {"agree": 1, "disagree": 1}, "on_each_pair's_order": {"agree": 1, "disagree": 0}, "mean_difference": -10.7, "mean_absolute_difference_as_percent_of_the_mean_size": 88.1, "mean_absolute_difference_in_changes_between_members_as_percent_of_their_mean_size": 14.2}, "HSE06 against r²SCAN+rVV10": {"on_each_member's_sign": {"agree": 2, "disagree": 0}, "on_each_pair's_order": {"agree": 1, "disagree": 0}, "mean_difference": 2.5, "mean_absolute_difference_as_percent_of_the_mean_size": 20.6, "mean_absolute_difference_in_changes_between_members_as_percent_of_their_mean_size": 21.9}}}, {"quantity": "the best-oriented polar phase's energy over that of the polar phase in the film's named orientation, in meV per formula unit", "methods_and_checks": ["DFT, from structures that the learned potential PET-MAD proposed. Each semilocal functional has its own relaxations, and any other method is a single point on those of r²SCAN+rVV10. A film is a bulk cell, strained from its own composition's stress-free polar phase. This phase takes its lowest orientation on that plane in r²SCAN+rVV10, while the polar one that it's set against isn't turned. The other methods mostly keep that orientation, which needn't be their lowest. The nearest checks against measurements follow, for r²SCAN+rVV10. The tetragonal phase's energy over the monoclinic's at 0 K, against the heats of that change in hot HfO2 and ZrO2: 28% too high on 2 values (mark 30%); the change is 98% off. This missed our marks. Whether the dopants with which one lab found a high remanent polarisation (Y, La, Sr, Ba, Nd, Sm and Er) favour polar over monoclinic HfO2, at 6.25%, more than those with a low one (Al, Ga, In, Mg, Co and Ni): 42 of 42 pairs go the right way. This met our marks. The order within either group wasn't tested. Which way HfO2's phases move with more Y, Sr, Ba, Mg or Ce, against experiment: 5 of 6 go the right way. This met our marks. The wrong one is Mg's."], "members": [{"member": "n = 0 (Zr32O64)", "r²SCAN+rVV10": 0.0, "r²SCAN": 0.0, "PBEsol": 0.0, "LDA": 0.0, "HSE06": 0.0}, {"member": "n = 1 (Zr31SrO63)", "r²SCAN+rVV10": 0.0, "r²SCAN": 0.0, "PBEsol": 0.0, "LDA": 0.0, "HSE06": 0.0}, {"member": "n = 2 (Zr30Sr2O62)", "note": "No value, as the polar phase relaxed to a structure nearer to the tetragonal phase."}], "agreement": {"margin": 2.0, "all methods": {"on_each_member's_sign": {"agree": 0, "disagree": 0, "too_close_to_tell": 2}, "on_each_pair's_order": {"agree": 0, "disagree": 0, "too_close_to_tell": 1}}, "r²SCAN against r²SCAN+rVV10": {"on_each_member's_sign": {"agree": 0, "disagree": 0, "too_close_to_tell": 2}, "on_each_pair's_order": {"agree": 0, "disagree": 0, "too_close_to_tell": 1}, "mean_difference": 0.0, "mean_absolute_difference_as_percent_of_the_mean_size": null, "mean_absolute_difference_in_changes_between_members_as_percent_of_their_mean_size": null}, "PBEsol against r²SCAN+rVV10": {"on_each_member's_sign": {"agree": 0, "disagree": 0, "too_close_to_tell": 2}, "on_each_pair's_order": {"agree": 0, "disagree": 0, "too_close_to_tell": 1}, "mean_difference": 0.0, "mean_absolute_difference_as_percent_of_the_mean_size": null, "mean_absolute_difference_in_changes_between_members_as_percent_of_their_mean_size": null}, "LDA against r²SCAN+rVV10": {"on_each_member's_sign": {"agree": 0, "disagree": 0, "too_close_to_tell": 2}, "on_each_pair's_order": {"agree": 0, "disagree": 0, "too_close_to_tell": 1}, "mean_difference": 0.0, "mean_absolute_difference_as_percent_of_the_mean_size": null, "mean_absolute_difference_in_changes_between_members_as_percent_of_their_mean_size": null}, "HSE06 against r²SCAN+rVV10": {"on_each_member's_sign": {"agree": 0, "disagree": 0, "too_close_to_tell": 2}, "on_each_pair's_order": {"agree": 0, "disagree": 0, "too_close_to_tell": 1}, "mean_difference": 0.0, "mean_absolute_difference_as_percent_of_the_mean_size": null, "mean_absolute_difference_in_changes_between_members_as_percent_of_their_mean_size": null}}}, {"quantity": "the polar phase's gap, in eV", "methods_and_checks": ["DFT, from structures that the learned potential PET-MAD proposed. Each semilocal functional has its own relaxations, and any other method is a single point on those of r²SCAN+rVV10. A film is a bulk cell, strained from its own composition's stress-free polar phase. The gap counts a defect's level. The nearest checks against measurements follow. The HSE06 gap, against a film of Hf0.5Zr0.5O2: 6% too high on 1 value (mark 10%). This met our marks."], "members": [{"member": "n = 0 (Zr32O64)", "r²SCAN+rVV10": 4.38, "r²SCAN": 4.41, "PBEsol": 3.86, "LDA": 3.86, "HSE06": 5.5}, {"member": "n = 1 (Zr31SrO63)", "r²SCAN+rVV10": 3.97, "r²SCAN": 4.01, "PBEsol": 3.52, "LDA": 3.49, "HSE06": 5.07}, {"member": "n = 2 (Zr30Sr2O62)", "note": "No value, as the polar phase relaxed to a structure nearer to the tetragonal phase."}], "agreement": {"margin": 0.03, "all methods": {"on_each_member's_sign": {"agree": 2, "disagree": 0}, "on_each_pair's_order": {"agree": 1, "disagree": 0}}, "r²SCAN against r²SCAN+rVV10": {"on_each_member's_sign": {"agree": 2, "disagree": 0}, "on_each_pair's_order": {"agree": 1, "disagree": 0}, "mean_difference": 0.035, "mean_absolute_difference_as_percent_of_the_mean_size": 0.8, "mean_absolute_difference_in_changes_between_members_as_percent_of_their_mean_size": 2.4}, "PBEsol against r²SCAN+rVV10": {"on_each_member's_sign": {"agree": 2, "disagree": 0}, "on_each_pair's_order": {"agree": 1, "disagree": 0}, "mean_difference": -0.485, "mean_absolute_difference_as_percent_of_the_mean_size": 11.6, "mean_absolute_difference_in_changes_between_members_as_percent_of_their_mean_size": 17.1}, "LDA against r²SCAN+rVV10": {"on_each_member's_sign": {"agree": 2, "disagree": 0}, "on_each_pair's_order": {"agree": 1, "disagree": 0}, "mean_difference": -0.5, "mean_absolute_difference_as_percent_of_the_mean_size": 12.0, "mean_absolute_difference_in_changes_between_members_as_percent_of_their_mean_size": 9.8}, "HSE06 against r²SCAN+rVV10": {"on_each_member's_sign": {"agree": 2, "disagree": 0}, "on_each_pair's_order": {"agree": 1, "disagree": 0}, "mean_difference": 1.11, "mean_absolute_difference_as_percent_of_the_mean_size": 26.6, "mean_absolute_difference_in_changes_between_members_as_percent_of_their_mean_size": 4.9}}}, {"quantity": "the barrier to uniform reversal across the cation planes, in meV per formula unit", "methods_and_checks": ["DFT, from structures that the learned potential PET-MAD proposed. Each semilocal functional has its own relaxations, and any other method is a single point on those of r²SCAN+rVV10. A film is a bulk cell, strained from its own composition's stress-free polar phase. A barrier is its top over the starting state, so it leaves out the larger climb from any lower structure on the way. Barriers have no measured values. The nearest checks against measurements follow, for r²SCAN+rVV10. The steepest slope of a uniform reversal's energy against its polarisation, on the route where it's least, against the coercive fields along c of (111) HfO2 films with Ce, Y or Zr: 7.7 times as large on 5 values (mark 50%). This missed our marks. Films switch by nuclei and moving walls."], "members": [{"member": "n = 0 (Zr32O64)", "r²SCAN+rVV10": 149.7, "r²SCAN": 162.0, "PBEsol": 153.0, "LDA": 153.9, "HSE06": 182.6}, {"member": "n = 1 (Zr31SrO63)", "r²SCAN+rVV10": 139.5, "r²SCAN": 149.0, "PBEsol": 139.8, "LDA": 141.8, "HSE06": 166.3}, {"member": "n = 2 (Zr30Sr2O62)", "note": "No value, as the polar phase relaxed to a structure nearer to the tetragonal phase."}], "agreement": {"margin": 2.0, "all methods": {"on_each_member's_sign": {"agree": 2, "disagree": 0}, "on_each_pair's_order": {"agree": 1, "disagree": 0}}, "r²SCAN against r²SCAN+rVV10": {"on_each_member's_sign": {"agree": 2, "disagree": 0}, "on_each_pair's_order": {"agree": 1, "disagree": 0}, "mean_difference": 10.9, "mean_absolute_difference_as_percent_of_the_mean_size": 7.5, "mean_absolute_difference_in_changes_between_members_as_percent_of_their_mean_size": 27.5}, "PBEsol against r²SCAN+rVV10": {"on_each_member's_sign": {"agree": 2, "disagree": 0}, "on_each_pair's_order": {"agree": 1, "disagree": 0}, "mean_difference": 1.8, "mean_absolute_difference_as_percent_of_the_mean_size": 1.2, "mean_absolute_difference_in_changes_between_members_as_percent_of_their_mean_size": 29.4}, "LDA against r²SCAN+rVV10": {"on_each_member's_sign": {"agree": 2, "disagree": 0}, "on_each_pair's_order": {"agree": 1, "disagree": 0}, "mean_difference": 3.25, "mean_absolute_difference_as_percent_of_the_mean_size": 2.2, "mean_absolute_difference_in_changes_between_members_as_percent_of_their_mean_size": 18.6}, "HSE06 against r²SCAN+rVV10": {"on_each_member's_sign": {"agree": 2, "disagree": 0}, "on_each_pair's_order": {"agree": 1, "disagree": 0}, "mean_difference": 29.9, "mean_absolute_difference_as_percent_of_the_mean_size": 20.6, "mean_absolute_difference_in_changes_between_members_as_percent_of_their_mean_size": 59.8}}}, {"quantity": "the barrier on the lowest free path found, in meV per formula unit", "methods_and_checks": ["DFT, from structures that the learned potential PET-MAD proposed. Each semilocal functional has its own relaxations, and any other method is a single point on those of r²SCAN+rVV10. A film is a bulk cell, strained from its own composition's stress-free polar phase. A barrier is its top over the starting state, so it leaves out the larger climb from any lower structure on the way. On a free path the rows of atoms needn't reverse in step, so its barrier depends on the cell's size. The main method is r²SCAN+rVV10. The other methods have only the saddle that is highest in the main one. Barriers have no measured values. The nearest checks against measurements follow, for r²SCAN+rVV10. The steepest slope of a uniform reversal's energy against its polarisation, on the route where it's least, against the coercive fields along c of (111) HfO2 films with Ce, Y or Zr: 7.7 times as large on 5 values (mark 50%). This missed our marks. Films switch by nuclei and moving walls."], "members": [{"member": "n = 0 (Zr32O64)", "r²SCAN+rVV10": 26.0, "r²SCAN": 24.4, "PBEsol": 25.5, "LDA": 24.6, "HSE06": 24.2}, {"member": "n = 1 (Zr31SrO63)", "note": "Not every route had a reversed state to search towards.", "r²SCAN+rVV10": 25.6, "r²SCAN": 23.6, "PBEsol": 24.3, "LDA": 23.8, "HSE06": 22.6}, {"member": "n = 2 (Zr30Sr2O62)", "note": "No value, as the polar phase relaxed to a structure nearer to the tetragonal phase."}], "agreement": {"margin": 2.0, "all methods": {"on_each_member's_sign": {"agree": 2, "disagree": 0}, "on_each_pair's_order": {"agree": 0, "disagree": 0, "too_close_to_tell": 1}}, "r²SCAN against r²SCAN+rVV10": {"on_each_member's_sign": {"agree": 2, "disagree": 0}, "on_each_pair's_order": {"agree": 0, "disagree": 0, "too_close_to_tell": 1}, "mean_difference": -1.8, "mean_absolute_difference_as_percent_of_the_mean_size": 7.0, "mean_absolute_difference_in_changes_between_members_as_percent_of_their_mean_size": null}, "PBEsol against r²SCAN+rVV10": {"on_each_member's_sign": {"agree": 2, "disagree": 0}, "on_each_pair's_order": {"agree": 0, "disagree": 0, "too_close_to_tell": 1}, "mean_difference": -0.9, "mean_absolute_difference_as_percent_of_the_mean_size": 3.5, "mean_absolute_difference_in_changes_between_members_as_percent_of_their_mean_size": null}, "LDA against r²SCAN+rVV10": {"on_each_member's_sign": {"agree": 2, "disagree": 0}, "on_each_pair's_order": {"agree": 0, "disagree": 0, "too_close_to_tell": 1}, "mean_difference": -1.6, "mean_absolute_difference_as_percent_of_the_mean_size": 6.2, "mean_absolute_difference_in_changes_between_members_as_percent_of_their_mean_size": null}, "HSE06 against r²SCAN+rVV10": {"on_each_member's_sign": {"agree": 2, "disagree": 0}, "on_each_pair's_order": {"agree": 0, "disagree": 0, "too_close_to_tell": 1}, "mean_difference": -2.4, "mean_absolute_difference_as_percent_of_the_mean_size": 9.3, "mean_absolute_difference_in_changes_between_members_as_percent_of_their_mean_size": null}}}, {"quantity": "the polarisation that reverses across the cation planes, in μC/cm²", "methods_and_checks": ["DFT, from structures that the learned potential PET-MAD proposed. Each semilocal functional has its own relaxations, and any other method is a single point on those of r²SCAN+rVV10. A film is a bulk cell, strained from its own composition's stress-free polar phase. The nearest checks against measurements follow, for r²SCAN+rVV10. The polarisation by the tetragonal route, against spontaneous ones inferred from Y-doped HfO2 films: 12% off on 3 values (mark 20%). This met our marks. That polarisation, against √3 times the remanent one of (111) HfO2 films with Ce, Y or Zr: 2.1 times as large on 5 values (mark 20%); the changes are 46% off; 2 of 2 go the right way. This missed our marks. A remanent value counts only the part of a film that is polar and switches."], "members": [{"member": "n = 0 (Zr32O64)", "r²SCAN+rVV10": 70.5, "r²SCAN": 72.5, "PBEsol": 70.2, "LDA": 69.4}, {"member": "n = 1 (Zr31SrO63)", "r²SCAN+rVV10": 68.7, "r²SCAN": 70.7, "PBEsol": 68.6, "LDA": 68.2}, {"member": "n = 2 (Zr30Sr2O62)", "note": "No value, as the polar phase relaxed to a structure nearer to the tetragonal phase."}], "agreement": {"margin": 0.3, "all methods": {"on_each_member's_sign": {"agree": 2, "disagree": 0}, "on_each_pair's_order": {"agree": 1, "disagree": 0}}, "r²SCAN against r²SCAN+rVV10": {"on_each_member's_sign": {"agree": 2, "disagree": 0}, "on_each_pair's_order": {"agree": 1, "disagree": 0}, "mean_difference": 2.0, "mean_absolute_difference_as_percent_of_the_mean_size": 2.9, "mean_absolute_difference_in_changes_between_members_as_percent_of_their_mean_size": 0.0}, "PBEsol against r²SCAN+rVV10": {"on_each_member's_sign": {"agree": 2, "disagree": 0}, "on_each_pair's_order": {"agree": 1, "disagree": 0}, "mean_difference": -0.2, "mean_absolute_difference_as_percent_of_the_mean_size": 0.3, "mean_absolute_difference_in_changes_between_members_as_percent_of_their_mean_size": 11.1}, "LDA against r²SCAN+rVV10": {"on_each_member's_sign": {"agree": 2, "disagree": 0}, "on_each_pair's_order": {"agree": 1, "disagree": 0}, "mean_difference": -0.8, "mean_absolute_difference_as_percent_of_the_mean_size": 1.1, "mean_absolute_difference_in_changes_between_members_as_percent_of_their_mean_size": 33.3}}}]}